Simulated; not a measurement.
{"formula": "MgMn2Ga2", "space_group": "P4/mbm", "property": "optical response and colour of a metal", "method": {"name": "r²SCAN", "program": "dft", "known_error": "In our tests on 21 metals, its reflectance near 633 nm missed the measured one by 4 percentage points in the median, but by 19 to 28 in copper, TiN and AuAl₂, and in an earlier test by 38 in VN."}, "notes": ["The spectrum is that of independent particles, without local fields or spin–orbit coupling. The free electrons' damping isn't calculated, but taken as 0.1 eV. The transitions between bands are smeared by 0.1 eV, and their lifetimes, which would smooth peaks and dips, are left out.", "A reflectance is a flat surface's at normal incidence, and the colour is that of its mirror reflection in daylight. They and ε are means over polarisations. The film is free-standing and has that mean ε, and the sunlight is AM1.5G. The sphere is far smaller than the wavelength, and a value for a range is a mean over photon energy.", "These are the figures of the magnetic order that is given, and can change much with that order. The plasma energy and colour can be far off if the moments are false.", "The lowest plasmon is taken as the first energy at which ε₁ rises through zero with an ε₂ under 2, or under 5 if that zero is sharp. The strongest peak of energy loss can lie far higher. Over 8 eV ε₁ often grazes zero, so the plasmon can be many eV wide, and another zero could have counted. Its energy hasn't been tested against measurement.", "The remaining notes are on the crystal's structure and ground state.", "r²SCAN can give a metal moments that are too large, or that the real one lacks, and can choose the wrong order.", "r²SCAN's large moments on Mn made several metals' volumes over 5% too large in our tests."], "structure": {"cell": {"a": 7.249, "c": 2.998}, "sites": [["Mg", "2a", 0, 0, 0], ["Mn", "4h", 0.1769, 0.6769, 0.5], ["Ga", "4g", 0.3762, 0.8762, 0]], "relaxed_in": "r²SCAN", "starting_structure": "a calculated one from the Alexandria database"}, "values": {"unscreened_plasma_energy_of_free_electrons_eV": 3.68, "least_unscreened_plasma_energy_over_polarisations_eV": 3.35, "polarisation_of_plasmon_and_onset": "along c", "lowest_plasmon_eV": 14.61, "interband_onset_eV": null, "reflectance_percent": {"450 nm": 52, "550 nm": 61, "633 nm": 65, "650 nm": 65}, "permittivity_at_633_nm": {"ε1": -10, "ε2": 24}, "interband_ε2": {"0.5 eV": 48, "0.75 eV": 45, "1 eV": 38, "1.25 eV": 42, "1.5 eV": 36, "2 eV": 22, "3 eV": 10, "5 eV": 12}, "plasmonic_quality_−ε1/ε2_at_633_nm": 0.42, "colour_CIELAB": {"L*": 82, "a*": 1, "b*": 8, "C*": 8}, "sunlight_absorbed_by_an_opaque_piece_percent": 39, "daylight_through_a_10_nm_film_percent": 24, "width_of_hyperbolic_range_eV": 0.0, "absorption_of_a_small_sphere_in_water_um2_per_um3": {"400 to 700 nm": 18, "700 to 1350 nm": 3.8}, "mean_interband_ε2_from_800_to_2500_nm": 42}, "ground_state": {"method": "r²SCAN", "program": "dft", "energy_above_hull_meV_per_atom": 35, "magnetic_order": "ferromagnetic"}, "notes_on_the_results": {"notes": ["The free electrons' plasma energy is 3.68 eV (3.3 across c and 4.3 along c). The plasmon is given for light polarised along c, where the crystal conducts best. That polarisation's ε₁ first rises through zero at 0.99 eV, but with an ε₂ of 34 that is too damped to count as a plasmon. The lowest zero that is sharp, or has little loss, is the plasmon at 14.61 eV.", "Up to 8 eV, the mean ε₂ of the transitions between bands has local peaks of 53 at 0.6 eV and 12 at 4.5 eV. For light polarised along c, the ε₂ of the transitions between bands is already over 1 at 0.3 eV, the lowest energy that is looked at, so no onset is given. A clear window, in which it stays under 1 just above the plasmon, is looked for only where the plasmon lies under 5 eV.", "At 633 nm, depending on the polarisation, it reflects 67% across c and 61% along c, a contrast of 6 points.", "Between 0.5 and 5 eV, a small sphere of it in water absorbs with its most prominent peak at 3.56 eV, where its cross-section for each volume is 39 μm² per μm³ and ε is −1.6 + 8.6i for the polarisation that absorbs most. By 5 eV that cross-section has risen further, to 48. The sphere's plasmon needs ε₁ near −3.5 and a small ε₂.", "From 4.45 eV to 5.05 eV, ε₁ is negative for one polarisation and positive for another, and that is the widest of several such stretches. But to count as hyperbolic it has to be larger in size than ε₂ in both, and no such range is 0.05 eV wide. Within that stretch it comes nearest at 4.87 eV, where ε is −2.6 + 10i across c and 3.7 + 14i along c."]}, "run_times": {"this_property": ["r²SCAN single point with independent-particle optics (10 atoms, 576 k-points, 144-point k-mesh for the optics, 142 bands, k·p interpolation between the k-points, spin-polarised): 62 s on 16 vCPUs (AMD EPYC)."]}}